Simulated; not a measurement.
{"formula": "MgTa2Ru3", "space_group": "P4/mmm", "property": "plasma frequency and Fermi velocity", "method": {"name": "r²SCAN", "program": "The DFT code and BoltzTraP2 26.3.1", "known_error": "In our tests on 28 metals, its plasma frequencies missed the measured ones by 13% in the median and were mostly too high, most of all in the magnets Fe and FeSn, at 1.7 and 2.6 times the measured."}, "notes": ["BoltzTraP2 interpolated the bands from 3641 irreducible k-points. The sums over the Fermi surface are at 300 K, without spin–orbit coupling. The plasma frequency is Drude's, unscreened. All electrons are taken to have one mean free path λ, which isn't calculated. Correlations that make electrons heavier are left out."], "values": {"plasma_frequency_eV": 2.44, "rms_fermi_velocity_1e5_m_per_s": 4.75, "resistivity_times_mean_free_path_1e-16_ohm_m2": 45.8, "lowest_plasma_frequency_eV": 1.08, "highest_plasma_frequency_eV": 2.89, "resistivity_times_mean_free_path_along_best_axis_1e-16_ohm_m2": 33.1, "resistivity_times_mean_free_path_along_worst_axis_1e-16_ohm_m2": 198}, "structure": {"cell": {"a": 3.15, "c": 9.433}, "sites": [["Mg", "1a", 0, 0, 0], ["Ta", "2g", 0, 0, 0.3254], ["Ru", "1d", 0.5, 0.5, 0.5], ["Ru", "2h", 0.5, 0.5, 0.1794]], "relaxed_in": "r²SCAN", "starting_structure": "a calculated one from the Alexandria database"}, "ground_state": {"method": "r²SCAN", "program": "dft", "energy_above_hull_meV_per_atom": 0, "magnetic_order": "none"}, "notes_on_the_results": {"notes": ["The plasma frequency is 2.89 eV in the ab plane and 1.08 along c, with a root mean square of 2.44. On their own k-mesh, these sums have 0.16 states per eV and atom at the Fermi level.", "The resistivity times λ is 33.1 × 10⁻¹⁶ Ω m² in the ab plane and 198 along c, with a harmonic mean of 45.8."]}, "run_times": {"this_property": ["r²SCAN single point with band energies, 6 runs (6 atoms, 486 k-points): from 10 s (bands at 90 k-points) to 23 s (bands at 320 k-points) on 4 vCPUs (AMD EPYC), summing to 1.8 min.", "r²SCAN single point with band energies, 4 runs (6 atoms, 486 k-points): from 9 s (bands at 528 k-points) to 15 s (bands at 1,820 k-points) on 16 vCPUs (AMD EPYC), summing to 50 s.", "BoltzTraP2, band interpolation and Boltzmann transport, 4 runs (6 atoms, 7 bands): from 10 s (90 irreducible k-points) to 24 s (1,320 irreducible k-points) on 4 vCPUs (AMD EPYC), summing to 57 s.", "BoltzTraP2, band interpolation and Boltzmann transport (6 atoms, 7 bands, 3,641 irreducible k-points): 85 s on 32 vCPUs (AMD EPYC).", "Together these used 70 vCPU-minutes."]}}